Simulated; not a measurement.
{"formula": "PdIn", "space_group": "Pm-3m", "property": "relaxed structure and ground state", "method": {"name": "r²SCAN0", "program": "dft", "in_general": "The crystal is relaxed with density functional theory in a plane-wave PAW code, using r²SCAN0, a hybrid of r²SCAN with a quarter of exact exchange, with spin. DFT starts from a learned potential's guess (PET-MAD or PET-OMat) where that lies near the starting structure, and from the starting structure too where the guess goes far. A few collinear magnetic orders are tried wherever a moment survives, and the relaxation keeps the starting symmetry unless such an order lowers it. All this is at 0 K, for perfectly ordered crystals, without zero-point energy, spin–orbit coupling, a Hubbard U or long-range dispersion forces. Here r²SCAN relaxes each crystal first and searches its magnetic orders. r²SCAN0 then relaxes it again on a coarser k-mesh, and its energy is corrected to the usual mesh by the change that r²SCAN shows between the two. In HSE06, where we tested it, that leaves an error of about 2 meV per atom in an insulator, and up to 20 in a metal. Where both functionals give a crystal no moments and a gap of over 0.15 eV, and r²SCAN shows that the coarser mesh displaces its structure, that is corrected in the same way."}, "notes": ["r²SCAN0 began from r²SCAN's result, and ran on a coarser k-mesh. Its energy is corrected to the usual mesh by the change that r²SCAN shows between the two, which in a metal leaves it uncertain by 5 to 20 meV per atom."], "values": {"volume_Å3_per_atom": 17.15, "density_g_per_cm3": 10.71, "formation_energy_eV_per_atom": -0.762, "band_gap_eV": 0.0, "magnetic_order": "none"}, "structure": {"cell": {"a": 3.249}, "sites": [["Pd", "1a", 0, 0, 0], ["In", "1b", 0.5, 0.5, 0.5]], "relaxed_in": "r²SCAN0", "starting_structure": "a calculated one from the Materials Project", "before_relaxation": {"space_group": "Pm-3m", "cell": {"a": 3.272}, "sites": [["Pd", "1a", 0, 0, 0], ["In", "1b", 0.5, 0.5, 0.5]]}}, "notes_on_the_results": {"notes": ["Relaxed PdIn: space group Pm-3m, 2 atoms in the primitive cell, 17.15 Å³ per atom, 10.71 g/cm³", "Neighbours: Pd has 8 In at 2.81 Å and 6 Pd at 3.25 Å. In has 8 Pd at 2.81 Å and 6 In at 3.25 Å.", "Formation energy: −0.762 eV per atom, from fcc Pd (space group Fm-3m, ferromagnetic in the lowest state that our search found in r²SCAN0, unlike the real metal) and tetragonal In (space group I4/mmm).", "Magnetism: no moments. No lower state with moments came from a search in r²SCAN, or from a start with high spins in r²SCAN0.", "r²SCAN had relaxed the crystal to 17.44 Å³ per atom.", "Band gap (r²SCAN0): none, so it is a metal."]}, "run_times": {"this_calculation": ["r²SCAN single point, 6 runs (2 atoms): from 3 s (1,372 k-points) to 6 s (1,458 k-points, spin-polarised, light settings) on 4 vCPUs (AMD EPYC), summing to 26 s.", "r²SCAN relaxation, 2 runs (2 atoms, 5 steps): 7 s (2,916 k-points) and 10 s (6,912 k-points) on 4 vCPUs (AMD EPYC).", "r²SCAN0 single point, 3 runs (2 atoms, 1,372 k-points): from 48 s to 81 s (spin-polarised) on 16 vCPUs, summing to 3.2 min.", "r²SCAN0 relaxation (2 atoms, 1,372 k-points, 5 steps): 3.0 min on 16 vCPUs (Intel Xeon).", "Together these used 1.7 vCPU-hours."]}}